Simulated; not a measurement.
{"formula": "Y4GaSe3", "space_group": "Cmmm", "property": "Bader charges", "method": {"name": "r²SCAN, with Bader's analysis of the density", "program": "our DFT code", "known_error": "In our tests on over 100 crystals, our DFT code's and VASP's mean charges of an element differed by 0.01 e in the median, and by about 0.3 e at most, in perchlorates, where our DFT code's match a calculation with all the electrons."}, "notes": ["Sites are numbered by element in the order of the structure's list, and are given only where an element's atoms differ by 0.05 e or more.", "A Bader charge is not an oxidation state: in a salt it's usually smaller, and in an alloy it also counts how the atoms share the space.", "Our own script averages the atoms' charges, and gives any maximum of the density on a bond between two like atoms of a non-metal or metalloid to those atoms.", "Electrons between the atoms, as in an electride, count as an atom's unless the density has a maximum there."], "caution": "The crystal's structure or ground state is in some doubt; see the notes after the results.", "values": {"mean_charges_e": {"Y": 1.71, "Ga": -2.14, "Se": -1.56}, "charges_of_unlike_sites_e": {"Se1": -1.52, "Se2": -1.58}, "mean_basin_volumes_Å3": {"Y": 16.4, "Ga": 33.9, "Se": 32.4}}, "structure": {"cell": {"a": 8.304, "b": 11.665, "c": 4.065}, "sites": [["Y", "4g", 0.2587, 0, 0], ["Y", "4j", 0, 0.2582, 0.5], ["Ga", "2c", 0.5, 0, 0.5], ["Se", "2d", 0, 0, 0.5], ["Se", "4e", 0.25, 0.25, 0]], "relaxed_in": "r²SCAN", "starting_structure": "a calculated one from the Alexandria database"}, "ground_state": {"method": "r²SCAN", "program": "our DFT code", "energy_above_hull_meV_per_atom": 16, "magnetic_order": "none"}, "notes_on_the_results": {"notes": ["The remaining notes are on the crystal's structure and ground state.", "Another structure of this formula, one from Alexandria in space group Pm-3m, lies 12 meV per atom below the crystal."]}, "run_times": {"this_property": ["Our DFT code, r²SCAN single point with Bader charges (8 atoms, 432 k-points): 30 s on 4 vCPUs (AMD EPYC)."]}}